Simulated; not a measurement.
{"formula": "K3AgMn2Br8", "space_group": "P-3m1", "property": "magnetic ground state among collinear orders", "method": {"name": "r²SCAN+U+rVV10 (U = 1.7 eV on Mn)", "program": "dft", "known_error": "On oxides and halides with a U in our tests, it told rightly whether a magnet has a net moment or is an antiferromagnet in 158 of 184, missed measured ordered moments by 0.3 μB on average, and gave an order to 10 of 11 that really have none. Its competing phases and elements may have used any of our builds. Put on one zero, their energies agreed within 0.13 meV per atom in nine of ten, but about one magnetic run in fifty ended in another state."}, "notes": ["The moments are spins alone, and a site's is that within a sphere whose radius is about 0.4 of its atom's shortest bond.", "In our tests on five chlorides and bromides, the gap in r²SCAN with a U was up to 1.5 eV too narrow."], "caution": "Some of these results are doubtful; see the notes after them.", "structure": {"cell": {"a": 7.597, "c": 9.321}, "sites": [["K", "1a", 0, 0, 0], ["K", "2d", "1/3", "2/3", 0.409], ["Ag", "1b", 0, 0, 0.5], ["Mn", "2d", "1/3", "2/3", 0.8154], ["Br", "2d", "1/3", "2/3", 0.076], ["Br", "6i", 0.1635, 0.8365, 0.6925]], "relaxed_in": "r²SCAN+U+rVV10 (U = 1.7 eV on Mn)", "starting_structure": "a calculated one from the Alexandria database"}, "values": {"magnetic_order": "antiferromagnetic", "kind_of_order_is_decided_in_this_method": true, "net_moment_μB_per_formula_unit": 0.0, "site_moments_μB": {"Mn": [4.35, -4.35]}, "list_of_orders": [{"order": "the ground state's order (spins opposed in 2/3 of the Mn–Mn pairs at 5.58 Å and 2/3 at 7.33 Å)", "energy_meV_per_magnetic_atom": -2.7}, {"order": "spins opposed in 1/3 of the Mn–Mn pairs at 5.58 Å and 2/3 at 7.33 Å", "energy_meV_per_magnetic_atom": -2.6}, {"order": "spins opposed in 2/3 of the Mn–Mn pairs at 5.58 Å and 1/3 at 7.33 Å", "energy_meV_per_magnetic_atom": -2.1}, {"order": "spins opposed in all of the Mn–Mn pairs at 5.58 Å and all at 7.33 Å", "energy_meV_per_magnetic_atom": -2.0}, {"order": "parallel spins", "energy_meV_per_magnetic_atom": 0}]}, "ground_state": {"method": "r²SCAN+U+rVV10", "program": "dft", "energy_above_hull_meV_per_atom": 94}, "notes_on_the_results": {"notes": ["By their coarse meshes of k-points, the list's energies can be several meV off.", "Spins are opposed in 2/3 of the Mn–Mn pairs at 5.58 Å and in 2/3 at 7.33 Å. The spins form alternating (110) layers, 3.8 Å apart.", "This is the lowest state found from eight collinear starts. The list's distances and energies, per Mn, are from rougher runs with fewer k-points, on the structure relaxed from parallel spins. With the full k-points, and relaxed only where that promised a gain, this state lies 2.7 meV per Mn below parallel spins. Relaxing this order promised next to no gain, so its structure is the one to which the parallel start relaxed. The list leaves out further states, from −1.9 up."]}}